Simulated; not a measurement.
{"formula": "Ba2GeSb4S10", "space_group": "P4_2/mbc", "property": "spin–orbit splittings at the band edges", "method": {"name": "r²SCAN with spin–orbit coupling", "program": "dft", "known_error": "In our tests on 11 semiconductors with no atom heavier than tellurium, r²SCAN's split-off energies were typically 5% under the measured ones (in Carrier and Wei, arXiv:cond-mat/0403409), while its gaps are usually too narrow, and its spin splittings have had only one test against measurement (Sakano et al., arXiv:1205.3005)."}, "notes": ["The bands, and so the gap, were made self-consistent with spin–orbit coupling, with no atom moved.", "The crystal has an inversion, which with time reversal keeps every level twofold, so no band's spins are split.", "The remaining notes are on the crystal's structure and ground state.", "The gap in r²SCAN+rVV10 is typically 20 to 30% too narrow, by our tests."], "structure": {"cell": {"a": 11.393, "c": 13.569}, "sites": [["Ba", "8g", 0.2334, 0.7334, 0.25], ["Ge", "4b", 0, 0, 0.25], ["Sb", "8h", 0.039, 0.845, 0], ["Sb", "8h", 0.1309, 0.4126, 0], ["S", "8h", 0.2306, 0.7437, 0], ["S", "16i", 0.0192, 0.1531, 0.3492], ["S", "16i", 0.021, 0.3185, 0.1335]], "relaxed_in": "r²SCAN+rVV10", "starting_structure": "a measured one from the Crystallography Open Database"}, "values": {"r²SCAN_gap_without_the_coupling_eV": 1.43, "r²SCAN_gap_with_the_coupling_eV": 1.42, "valence_top_at": "Γ", "conduction_bottom_at": "Γ", "valence_spin_splitting_meV": 0, "valence_spin_splitting_coefficient_α_eV_Å": 0, "conduction_spin_splitting_meV": 0, "conduction_spin_splitting_coefficient_α_eV_Å": 0}, "ground_state": {"method": "r²SCAN+rVV10", "program": "dft", "energy_above_hull_meV_per_atom": 0, "magnetic_order": "none"}, "notes_on_the_results": {"notes": ["Without the coupling, neither edge is a threefold level that lies clear of the other bands, so no split-off energy is given."]}, "run_times": {"this_property": ["r²SCAN single point, 2 runs (68 atoms): 13 s (8 k-points) and 27 s (36 k-points) on 16 vCPUs (AMD EPYC).", "r²SCAN single point with band energies, 2 runs (68 atoms, 8 k-points): 19 s (bands at 3 k-points) and 44 s (bands at 21 k-points) on 16 vCPUs (AMD EPYC).", "r²SCAN+SOC single point with band energies (68 atoms, 8 k-points, with a search for the band edges over many further k-points): 2.0 min on 16 vCPUs (AMD EPYC).", "Together these used 59 vCPU-minutes."]}}